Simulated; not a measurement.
{"formula": "Mg8Rh", "space_group": "I4/mmm", "property": "optical response and colour of a metal", "method": {"name": "r²SCAN", "program": "dft", "known_error": "In our tests on 21 metals, its reflectance near 633 nm missed the measured one by 4 percentage points in the median, but by 19 to 28 in copper, TiN and AuAl₂, and in an earlier test by 38 in VN."}, "notes": ["The spectrum is that of independent particles, without local fields or spin–orbit coupling. The free electrons' damping isn't calculated, but taken as 0.1 eV. The transitions between bands are smeared by 0.1 eV, and their lifetimes, which would smooth peaks and dips, are left out.", "A reflectance is a flat surface's at normal incidence, and the colour is that of its mirror reflection in daylight. They and ε are means over polarisations. The film is free-standing and has that mean ε, and the sunlight is AM1.5G. The sphere is far smaller than the wavelength, and a value for a range is a mean over photon energy.", "The lowest plasmon is taken as the first energy at which ε₁ rises through zero with an ε₂ under 2, or under 5 if that zero is sharp. The strongest peak of energy loss can lie far higher. Over 8 eV ε₁ often grazes zero, so the plasmon can be many eV wide, and another zero could have counted. Its energy hasn't been tested against measurement."], "values": {"unscreened_plasma_energy_of_free_electrons_eV": 5.23, "polarisation_of_plasmon_and_onset": "none, as they are those of the mean ε", "lowest_plasmon_eV": 11.53, "interband_onset_eV": null, "reflectance_percent": {"450 nm": 75, "550 nm": 75, "633 nm": 74, "650 nm": 74}, "permittivity_at_633_nm": {"ε1": -20, "ε2": 27}, "interband_ε2": {"0.5 eV": 75, "0.75 eV": 57, "1 eV": 40, "1.25 eV": 34, "1.5 eV": 37, "2 eV": 25, "3 eV": 8.3, "5 eV": 1.7}, "plasmonic_quality_−ε1/ε2_at_633_nm": 0.74, "colour_CIELAB": {"L*": 90, "a*": -1, "b*": 0, "C*": 1}, "sunlight_absorbed_by_an_opaque_piece_percent": 26, "daylight_through_a_10_nm_film_percent": 17, "width_of_hyperbolic_range_eV": 0.0, "absorption_of_a_small_sphere_in_water_um2_per_um3": {"400 to 700 nm": 11, "700 to 1350 nm": 3.5}, "mean_interband_ε2_from_800_to_2500_nm": 47}, "structure": {"cell": {"a": 10.172, "c": 3.506}, "sites": [["Mg", "8h", 0.3508, 0.3508, 0], ["Mg", "8i", 0.3307, 0, 0], ["Rh", "2a", 0, 0, 0]], "relaxed_in": "r²SCAN", "starting_structure": "a calculated one from the Alexandria database"}, "ground_state": {"method": "r²SCAN", "program": "dft", "energy_above_hull_meV_per_atom": 65, "magnetic_order": "none"}, "notes_on_the_results": {"notes": ["With the transitions between bands, the lowest plasmon lies at 11.53 eV, where the mean ε₁ rises through zero and ε₂, with the free electrons' part, is 0.37.", "The mean ε₂ of the transitions between bands is already over 1 at 0.3 eV, the lowest energy that is looked at, so no onset is given. A clear window, in which it stays under 1 just above the plasmon, is looked for only where the plasmon lies under 5 eV.", "At 633 nm, depending on the polarisation, it reflects 75% across c and 72% along c, a contrast of 4 points by the unrounded values.", "The absorption of a small sphere of it in water has no strong, clear peak between 0.5 and 5 eV, but rises to 308 μm² per μm³ by 5 eV. The sphere's plasmon needs ε₁ near −3.5 and a small ε₂."]}, "run_times": {"this_property": ["r²SCAN single point with independent-particle optics (9 atoms, 375 k-points, 108 bands, k·p interpolation between the k-points): 79 s on 4 vCPUs (AMD EPYC)."]}}